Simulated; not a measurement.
{"formula": "Cs4AuBr7", "space_group": "C2/m", "property": "relaxed structure and formation energy", "method": {"name": "r²SCAN+rVV10", "program": "dft", "known_error": "On compounds with a large volume per atom in our tests, it missed measured formation enthalpies by 0.06 eV per atom and volumes by 1.7% on average. Its competing phases and elements may have used any of our builds. Put on one zero, their energies agreed within 0.13 meV per atom in nine of ten, but about one magnetic run in fifty ended in another state."}, "notes": ["A learned potential took the relaxation's first steps, and DFT finished it. No distortion of lower symmetry was looked for, except any that an order of spins or orbitals brings, so the crystal may be unstable against one.", "The values with spin–orbit coupling rest on a further run, with no atom moved. All the others leave it out.", "The hull is built from a list of measured and predicted phases of these elements, in the same method. Most of those were relaxed by a learned potential and then loosely by DFT, which in a few left the potential's cell as it was.", "In our tests the cohesive energies of 22 transition metals missed by 0.4 eV per atom on average, and a compound carries its elements' errors in proportion.", "A label such as Cs1 counts that element's sites, in the structure's order.", "The formation energy is relative to bcc Cs, fcc Au and solid Br₂.", "Our list of phases has no other structure of this formula, so none was compared."], "caution": "Some of these results are doubtful; see the notes after them.", "values": {"formation_energy_eV_per_atom": -1.391, "energy_above_hull_meV_per_atom": 83, "cohesive_energy_eV_per_atom": 2.83, "band_gap_eV": 0.0, "states_at_fermi_level_per_eV_per_atom": 0.08, "unenhanced_sommerfeld_coefficient_mJ_per_K2_per_mol_of_atoms": 0.19, "density_g_per_cm3": 4.25, "volume_Å3_per_atom": 41.96, "magnetic_order": "none", "list_of_orders": [{"order": "parallel spins", "energy_meV_per_magnetic_atom": 0}, {"order": "no moments", "energy_meV_per_magnetic_atom": 4.0}], "formation_energy_with_spin_orbit_eV_per_atom": -1.387, "band_gap_with_spin_orbit_eV": 0.0, "states_at_fermi_level_with_spin_orbit_per_eV_per_atom": 0.08, "dimensions_of_bonding": 3, "is_polar": false, "nearest_neighbours_Å": {"Au–Br": 2.44, "Br–Br": 2.78, "Cs–Br": 3.48}, "neighbours": {"Cs1": "7 Br at 3.55 to 3.74 Å", "Cs2": "8 Br (6 at 3.48 to 3.64 and 2 at 4.21 Å)", "Au": "4 Br (2 at 2.44 and 2 at 2.76 Å, the nearest two 180° apart) [AuBr₄, flat, with angles of 90 and 180°]", "Br1": "2 Au at 2.76 Å (180° apart) and 4 Cs (2 at 3.60 and 2 at 3.74 Å)", "Br2": "1 Au at 2.44 Å and 4 Cs (2 at 3.64 and 2 at 3.71 Å)", "Br3": "2 Br at 2.78 Å (165° apart) and 4 Cs (1 at 3.51, 1 at 3.70 and 2 at 4.21 Å)", "Br4": "5 Cs at 3.48 to 3.63 Å"}, "lowest_mixture_of_other_formulas": [{"formula": "CsBr", "space_group": "Pm-3m", "share_of_atoms": 0.458, "formation_energy_eV_per_atom": -2.06, "structure_is_from": "the Materials Project"}, {"formula": "Cs3Au2Br11", "space_group": "P2_1/c", "share_of_atoms": 0.333, "formation_energy_eV_per_atom": -0.949, "structure_is_from": "the Materials Project"}, {"formula": "CsAuBr3", "space_group": "I4/mmm", "share_of_atoms": 0.208, "formation_energy_eV_per_atom": -1.028, "structure_is_from": "the Materials Project"}], "energy_above_that_mixture_meV_per_atom": 83}, "structure": {"cell": {"a": 18.124, "b": 5.518, "c": 11.53, "beta": 119.15}, "sites": [["Cs", "4i", 0.2813, 0, 0.7088], ["Cs", "4i", 0.4446, 0, 0.2608], ["Au", "2a", 0, 0, 0], ["Br", "2b", 0, 0.5, 0], ["Br", "4i", 0.0695, 0, 0.2425], ["Br", "4i", 0.2385, 0, 0.9918], ["Br", "4i", 0.3501, 0, 0.4612]], "relaxed_in": "r²SCAN+rVV10", "before_relaxation": {"source": "a calculated one from the Alexandria database", "space_group": "C2/m", "cell": {"a": 18.963, "b": 5.619, "c": 11.932, "beta": 119.49}, "sites": [["Cs", "4i", 0.2811, 0, 0.7017], ["Cs", "4i", 0.4461, 0, 0.2623], ["Au", "2a", 0, 0, 0], ["Br", "2b", 0, 0.5, 0], ["Br", "4i", 0.0664, 0, 0.2375], ["Br", "4i", 0.2427, 0, 0.9906], ["Br", "4i", 0.3522, 0, 0.4579]]}}, "notes_on_the_results": {"notes": ["The states at the Fermi level are averaged over about 0.1 eV. Its bands overlap so little that this average may be what gives it most of them, so they and the Sommerfeld coefficient are only rough.", "Through its 4 Br, Au shares corners with 2 Au (Au–Br–Au 180°). That count leaves out Cs.", "This is the lowest state found from six collinear starts. The list's distances and energies, per Au, are from rougher runs with fewer k-points, on the structure relaxed from parallel spins.", "With fewer k-points, parallel spins kept moments of up to 0.1 μB, which their final run lost.", "Any gap is under 0.05 eV, as the valence and conduction bands touch or nearly do. They are at most 0.03 eV apart.", "With spin–orbit coupling any gap is at most 0.02 eV.", "Its bands, in r²SCAN+rVV10, touch or overlap only slightly, and that functional can close a real gap."]}, "run_times": {"relaxation_and_ground_state": ["The learned potential PET-MAD, first guess at the structure, which DFT may not use (12 atoms): 17 s on 4 vCPUs (AMD EPYC).", "r²SCAN+rVV10 single point, 2 runs (12 atoms): 22 s (48 k-points, light settings) and 48 s (24 k-points, spin-polarised) on 4 vCPUs (Intel Xeon).", "r²SCAN+rVV10 single point, 7 runs (spin-polarised, light settings): from 15 s (12 atoms, 48 k-points) to 60 s (24 atoms, 24 k-points) on 16 vCPUs (Intel Xeon), summing to 3.2 min.", "r²SCAN+rVV10 relaxation, 4 runs (12 atoms): from 25 s (189 k-points, 4 steps) to 62 s (80 k-points, spin-polarised, 8 steps) on 16 vCPUs (Intel Xeon), summing to 3.2 min.", "r²SCAN+rVV10 single point with band energies, 5 runs (12 atoms, 48 k-points): from 11 s (bands at 16 k-points) to 25 s (bands at 91 k-points) on 16 vCPUs (Intel Xeon), summing to 76 s.", "r²SCAN+rVV10 single point with density of states (12 atoms, 54 k-points, 432-point k-mesh for the density of states): 32 s on 16 vCPUs (Intel Xeon).", "r²SCAN+rVV10+SOC single point with density of states (12 atoms, 54 k-points, 432-point k-mesh for the density of states): 7.0 min on 16 vCPUs (Intel Xeon).", "r²SCAN+rVV10+SOC single point with band energies, 2 runs (12 atoms, 54 k-points): 34 s (bands at 12 k-points) and 85 s (with a search for the band edges over many further k-points) on 16 vCPUs (Intel Xeon).", "Together these used 4.7 vCPU-hours."]}}